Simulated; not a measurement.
{"formula": "Ba2AgAu4Si3", "space_group": "P-4m2", "property": "Mössbauer parameters", "of": {"nucleus": "197Au"}, "method": {"name": "r²SCAN", "program": "dft", "known_error": "Those of linear gold(I) were 11 to 38% too small, and those of square-planar gold(III) up to 1.9 mm/s off, most of all where the measured one is near zero."}, "notes": ["Spin–orbit coupling is left out, which can move the gradients at and beside Au. In our tests it moved some heavy elements' by next to nothing, and Bi's in Bi₂Se₃ by over half.", "The line was fitted to shifts from −1.47 to +2.45 mm/s, so one outside that range may be further off."], "values": {"sites": {"Au1": {"isomer_shift_mm_per_s": null, "quadrupole_splitting_mm_per_s": 0.4, "Vzz_1e21_V_per_m2": 3.79, "asymmetry": 0, "Vzz_axis": "along c"}, "Au2": {"isomer_shift_mm_per_s": null, "quadrupole_splitting_mm_per_s": 0.04, "Vzz_1e21_V_per_m2": 0.42, "asymmetry": 0, "Vzz_axis": "along c"}, "Au3": {"isomer_shift_mm_per_s": null, "quadrupole_splitting_mm_per_s": 2.48, "Vzz_1e21_V_per_m2": 23.4, "asymmetry": 0.06, "Vzz_axis": "at right angles to c"}}}, "structure": {"cell": {"a": 4.6, "c": 10.38}, "sites": [["Ba", "2g", 0, 0.5, 0.2488], ["Ag", "1a", 0, 0, 0], ["Au", "1c", 0.5, 0.5, 0.5], ["Au", "1d", 0, 0, 0.5], ["Au", "2g", 0, 0.5, 0.8626], ["Si", "1b", 0.5, 0.5, 0], ["Si", "2g", 0, 0.5, 0.6206]], "relaxed_in": "r²SCAN", "starting_structure": "a calculated one from the Alexandria database"}, "ground_state": {"method": "r²SCAN", "program": "dft", "energy_above_hull_meV_per_atom": 67, "magnetic_order": "none"}, "notes_on_the_results": {"notes": ["The parameters are for atoms at rest. Velocities are for the γ ray of 77.3 keV. The splitting has the sign of eQVzz, for the ground level's tabulated quadrupole moment Q of +547 mb (Stone, IAEA, INDC(NDS)-0833, 2021). A site's number counts its element's sites in the structure's order.", "At Au1 the isomer shift comes out as +3.20 mm/s.", "At Au2 the isomer shift comes out as +3.09 mm/s.", "At Au3 the isomer shift comes out as +4.17 mm/s.", "By Löwdin's projections in the DFT code, Au1's d orbitals hold 9.58 electrons, and dxy + dx²−y² − (dxz + dyz)/2 − dz² is −0.01, with z along the axis of Vzz; Au2's d orbitals hold 9.58 electrons, and dxy + dx²−y² − (dxz + dyz)/2 − dz² is 0.00, with z along the axis of Vzz; Au3's d orbitals hold 9.60 electrons, and dxy + dx²−y² − (dxz + dyz)/2 − dz² is −0.06, with z along the axis of Vzz. These counts move charge from anions to cations, so they compare only between sites with like neighbours, and to about 0.03 electron. A positive imbalance makes Vzz more positive, but uneven p orbitals, which aren't counted, often outweigh it.", "The isomer shift is against a source in Pt, from the density at the nucleus by a straight line that is fitted to the measured shifts of 12 sites. It misses those by nearly a fifth of their range, so the shift isn't given as a value."]}, "run_times": {"this_property": ["r²SCAN single point with electric field gradients (10 atoms, 1,800 k-points): 2.0 min on 4 vCPUs (Intel Xeon).", "r²SCAN single point with electric field gradients on a coarser k-mesh as a check (10 atoms, 864 k-points): 57 s on 4 vCPUs (Intel Xeon).", "r²SCAN single point (10 atoms, 384 k-points): 32 s on 4 vCPUs (AMD EPYC).", "Together these used 14 vCPU-minutes."]}}